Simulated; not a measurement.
{"formula": "Ni3MnSe6", "space_group": "R3", "property": "plasma frequency and Fermi velocity", "method": {"name": "r²SCAN", "program": "The DFT code and BoltzTraP2 26.3.1", "known_error": "In our tests on 28 metals, its plasma frequencies missed the measured ones by 13% in the median and were mostly too high, most of all in the magnets Fe and FeSn, at 1.7 and 2.6 times the measured."}, "notes": ["BoltzTraP2 interpolated the bands from 6526 irreducible k-points. The sums over the Fermi surface are at 300 K, without spin–orbit coupling, averaged over magnetic domains. The plasma frequency is Drude's, unscreened. All electrons are taken to have one mean free path λ, which isn't calculated. Correlations that make electrons heavier are left out.", "These are the figures of the magnetic order that is given, and can change much with that order.", "The remaining notes are on the crystal's structure and ground state.", "A non-collinear magnetic order, of which none was calculated, may be lower.", "Without a U, r²SCAN can turn an insulating sulfide or selenide with moments into a metal, as r²SCAN did GaV₄S₈ in our tests, though most such metals had no gap in HSE06 either.", "r²SCAN can give a metal moments that are too large, or that the real one lacks, and can choose the wrong order."], "caution": "The crystal's structure or ground state is in some doubt; see the notes after the results.", "values": {"plasma_frequency_eV": 1.57, "rms_fermi_velocity_1e5_m_per_s": 2.26, "resistivity_times_mean_free_path_1e-16_ohm_m2": 49.7, "lowest_plasma_frequency_eV": 1.5, "highest_plasma_frequency_eV": 1.71, "resistivity_times_mean_free_path_along_best_axis_1e-16_ohm_m2": 44.0, "resistivity_times_mean_free_path_along_worst_axis_1e-16_ohm_m2": 53.1}, "structure": {"cell": {"a": 6.207, "c": 16.355}, "sites": [["Ni", "3a", 0, 0, 0], ["Ni", "3a", 0, 0, 0.1917], ["Ni", "3a", 0, 0, 0.5013], ["Mn", "3a", 0, 0, 0.6912], ["Se", "9b", 0.0041, 0.6883, 0.5946], ["Se", "9b", 0.0092, 0.3092, 0.0964]], "relaxed_in": "r²SCAN", "starting_structure": "a calculated one from the Alexandria database"}, "ground_state": {"method": "r²SCAN", "program": "dft", "energy_above_hull_meV_per_atom": 81, "magnetic_order": "antiferromagnetic", "kind_of_order_is_decided_in_this_method": false}, "notes_on_the_results": {"notes": ["The plasma frequency is 1.50 eV in the ab plane and 1.71 along c, with a root mean square of 1.57. On their own k-mesh, these sums have 0.34 states per eV and atom at the Fermi level.", "The resistivity times λ is 53.1 × 10⁻¹⁶ Ω m² in the ab plane and 44.0 along c, with a harmonic mean of 49.7.", "The remaining notes are on the crystal's structure and ground state.", "The magnetic order is undecided, since the lowest states are too close to rank with confidence.", "In its magnetic order, a distortion strains the crystal by up to 0.3% and shifts atoms by up to 0.03 Å, which is averaged out in the structure that is given."]}, "run_times": {"this_property": ["r²SCAN single point with band energies, 34 runs (20 atoms, 256 k-points, spin-polarised): from 2.2 min (bands at 114 k-points) to 11 min (bands at 362 k-points) on 16 vCPUs, summing to 2.6 h.", "BoltzTraP2, band interpolation and Boltzmann transport, 4 runs (20 atoms, 18 bands): from 4 s (114 irreducible k-points) to 29 s (2,422 irreducible k-points) on 4 vCPUs (AMD EPYC), summing to 45 s.", "BoltzTraP2, band interpolation and Boltzmann transport (20 atoms, 18 bands, 6,526 irreducible k-points): 2.0 min on 32 vCPUs (AMD EPYC).", "Together these used 43 vCPU-hours."]}}